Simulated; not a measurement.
{"formula": "Y5Ge3", "space_group": "P6_3/mcm", "property": "shifts of the vibrations at Γ with pressure", "method": {"name": "harmonic modes at Γ, from force constants by perturbation theory in r²SCAN, in cells with 2% less and more volume, with the shape and atoms relaxed", "program": "The DFT code, with our own scripts for the modes and their slopes", "known_error": "In our only test on a metal, Sb, the slope was nearly twice the measured one, while in 14 insulators without moments, half of 62 measured slopes, all under 10 cm⁻¹ per GPa, were met within 0.4."}, "notes": ["A Grüneisen parameter is −d ln ν/d ln V, and a slope is that times the frequency over the bulk modulus, both at zero pressure and 0 K.", "Under 50 cm⁻¹ neither a Grüneisen parameter nor a slope counts as a value, since a small error in the forces can change them much.", "In our tests, two codes' Grüneisen parameters differed by up to 0.15 for lines above 170 cm⁻¹, and mostly by up to 0.4 for those from 90 to 150, and none under 90 was compared. For a line near 90 cm⁻¹ that pressure softens fast, they were −5.9 and −4.4.", "The k-points can move a metal's low modes far: in our tests a denser mesh raised one by half in one metal, and made a large imaginary one real in another."], "caution": "Some of these results are doubtful; see the notes after them.", "values": {"highest_mode_slope_cm-1_per_GPa": 4.4, "highest_mode_gruneisen_parameter": 1.52, "least_gruneisen_parameter_of_modes_from_50_cm-1": 0.7, "modes": [{"frequency_cm-1": 36, "symmetry": "E1g", "allowed_in": "Raman", "gruneisen_parameter": null, "slope_cm-1_per_GPa": null, "kinetic_energy_and_motion": "Y 73%, Ge 27%"}, {"frequency_cm-1": 90, "symmetry": "A2u", "allowed_in": "infrared", "gruneisen_parameter": 1.7, "slope_cm-1_per_GPa": 2.1, "kinetic_energy_and_motion": "Y 71%, Ge 29%; stretches Y–Ge"}, {"frequency_cm-1": 94, "symmetry": "E2g", "allowed_in": "Raman", "gruneisen_parameter": 1.5, "slope_cm-1_per_GPa": 1.9, "kinetic_energy_and_motion": "Y 97%"}, {"frequency_cm-1": 96, "symmetry": "E2u", "allowed_in": "neither Raman nor infrared", "gruneisen_parameter": 2.3, "slope_cm-1_per_GPa": 3.0, "kinetic_energy_and_motion": "Ge 52%, Y 48%; stretches Y–Ge"}, {"frequency_cm-1": 99, "symmetry": "E1g", "allowed_in": "Raman", "gruneisen_parameter": 0.7, "slope_cm-1_per_GPa": 1.0, "kinetic_energy_and_motion": "Y 81%, Ge 19%"}, {"frequency_cm-1": 105, "symmetry": "E2g", "allowed_in": "Raman", "gruneisen_parameter": 0.8, "slope_cm-1_per_GPa": 1.1, "kinetic_energy_and_motion": "Y 65%, Ge 35%"}, {"frequency_cm-1": 116, "symmetry": "E2u", "allowed_in": "neither Raman nor infrared", "gruneisen_parameter": 1.3, "slope_cm-1_per_GPa": 2.1, "kinetic_energy_and_motion": "Y 56%, Ge 44%"}, {"frequency_cm-1": 120, "symmetry": "B1g", "allowed_in": "neither Raman nor infrared", "gruneisen_parameter": 1.5, "slope_cm-1_per_GPa": 2.5, "kinetic_energy_and_motion": "Y 100%"}, {"frequency_cm-1": 124, "symmetry": "A2g", "allowed_in": "neither Raman nor infrared", "gruneisen_parameter": 1.2, "slope_cm-1_per_GPa": 2.0, "kinetic_energy_and_motion": "Y 54%, Ge 46%"}, {"frequency_cm-1": 127, "symmetry": "B2g", "allowed_in": "neither Raman nor infrared", "gruneisen_parameter": 2.2, "slope_cm-1_per_GPa": 3.8, "kinetic_energy_and_motion": "Ge 69%, Y 31%; stretches Y–Ge"}, {"frequency_cm-1": 128, "symmetry": "E1u", "allowed_in": "infrared", "gruneisen_parameter": 0.9, "slope_cm-1_per_GPa": 1.6, "kinetic_energy_and_motion": "Y 81%, Ge 19%"}, {"frequency_cm-1": 135, "symmetry": "E2u", "allowed_in": "neither Raman nor infrared", "gruneisen_parameter": 1.8, "slope_cm-1_per_GPa": 3.3, "kinetic_energy_and_motion": "Y 96%"}, {"frequency_cm-1": 135, "symmetry": "B1u", "allowed_in": "neither Raman nor infrared", "gruneisen_parameter": 1.0, "slope_cm-1_per_GPa": 1.9, "kinetic_energy_and_motion": "Y 55%, Ge 45%"}, {"frequency_cm-1": 136, "symmetry": "B2u", "allowed_in": "neither Raman nor infrared", "gruneisen_parameter": 1.1, "slope_cm-1_per_GPa": 2.1, "kinetic_energy_and_motion": "Y 73%, Ge 27%"}, {"frequency_cm-1": 139, "symmetry": "B2g", "allowed_in": "neither Raman nor infrared", "gruneisen_parameter": 1.2, "slope_cm-1_per_GPa": 2.3, "kinetic_energy_and_motion": "Y 69%, Ge 31%"}, {"frequency_cm-1": 148, "symmetry": "A1g", "allowed_in": "Raman", "gruneisen_parameter": 0.8, "slope_cm-1_per_GPa": 1.6, "kinetic_energy_and_motion": "Ge 51%, Y 49%"}, {"frequency_cm-1": 149, "symmetry": "A2u", "allowed_in": "infrared", "gruneisen_parameter": 1.7, "slope_cm-1_per_GPa": 3.4, "kinetic_energy_and_motion": "Y 62%, Ge 38%; stretches Y–Ge"}, {"frequency_cm-1": 150, "symmetry": "E1g", "allowed_in": "Raman", "gruneisen_parameter": 1.9, "slope_cm-1_per_GPa": 4.0, "kinetic_energy_and_motion": "Ge 54%, Y 46%; stretches Y–Ge"}, {"frequency_cm-1": 152, "symmetry": "E1u", "allowed_in": "infrared", "gruneisen_parameter": 1.1, "slope_cm-1_per_GPa": 2.3, "kinetic_energy_and_motion": "Y 66%, Ge 34%"}, {"frequency_cm-1": 160, "symmetry": "E2g", "allowed_in": "Raman", "gruneisen_parameter": 1.1, "slope_cm-1_per_GPa": 2.5, "kinetic_energy_and_motion": "Y 51%, Ge 49%"}, {"frequency_cm-1": 172, "symmetry": "E2g", "allowed_in": "Raman", "gruneisen_parameter": 1.65, "slope_cm-1_per_GPa": 3.9, "kinetic_energy_and_motion": "Ge 75%, Y 25%; stretches Y–Ge"}, {"frequency_cm-1": 172, "symmetry": "B1u", "allowed_in": "neither Raman nor infrared", "gruneisen_parameter": 1.33, "slope_cm-1_per_GPa": 3.1, "kinetic_energy_and_motion": "Ge 51%, Y 49%; stretches Y–Ge"}, {"frequency_cm-1": 178, "symmetry": "A2g", "allowed_in": "neither Raman nor infrared", "gruneisen_parameter": 1.12, "slope_cm-1_per_GPa": 2.7, "kinetic_energy_and_motion": "Y 62%, Ge 38%"}, {"frequency_cm-1": 179, "symmetry": "E1u", "allowed_in": "infrared", "gruneisen_parameter": 1.8, "slope_cm-1_per_GPa": 4.4, "kinetic_energy_and_motion": "Ge 70%, Y 30%; stretches Y–Ge"}, {"frequency_cm-1": 181, "symmetry": "A1g", "allowed_in": "Raman", "gruneisen_parameter": 1.43, "slope_cm-1_per_GPa": 3.5, "kinetic_energy_and_motion": "Y 51%, Ge 49%; stretches Y–Ge"}, {"frequency_cm-1": 188, "symmetry": "B2u", "allowed_in": "neither Raman nor infrared", "gruneisen_parameter": 1.58, "slope_cm-1_per_GPa": 4.1, "kinetic_energy_and_motion": "Ge 73%, Y 27%; stretches Y–Ge"}, {"frequency_cm-1": 196, "symmetry": "E1u", "allowed_in": "infrared", "gruneisen_parameter": 1.44, "slope_cm-1_per_GPa": 3.9, "kinetic_energy_and_motion": "Y 56%, Ge 44%; stretches Y–Ge"}, {"frequency_cm-1": 202, "symmetry": "E2g", "allowed_in": "Raman", "gruneisen_parameter": 1.36, "slope_cm-1_per_GPa": 3.8, "kinetic_energy_and_motion": "Y 62%, Ge 38%; stretches Y–Ge"}, {"frequency_cm-1": 205, "symmetry": "B1u", "allowed_in": "neither Raman nor infrared", "gruneisen_parameter": 1.26, "slope_cm-1_per_GPa": 3.5, "kinetic_energy_and_motion": "Y 96%"}, {"frequency_cm-1": 211, "symmetry": "A2g", "allowed_in": "neither Raman nor infrared", "gruneisen_parameter": 1.52, "slope_cm-1_per_GPa": 4.4, "kinetic_energy_and_motion": "Y 84%, Ge 16%; stretches Y–Ge"}], "bulk_modulus_GPa": 73, "percent_change_of_axes_for_1_percent_of_volume": {"a": 0.27, "c": 0.46}}, "structure": {"cell": {"a": 8.497, "c": 6.441}, "sites": [["Y", "4d", "1/3", "2/3", 0], ["Y", "6g", 0.2429, 0, 0.25], ["Ge", "6g", 0.607, 0, 0.25]], "relaxed_in": "r²SCAN", "starting_structure": "a calculated one from the Materials Project"}, "ground_state": {"method": "r²SCAN", "program": "dft", "energy_above_hull_meV_per_atom": 0, "magnetic_order": "none"}, "notes_on_the_results": {"notes": ["If it's really a metal, free electrons largely hide the infrared lines.", "A separate calculation of its harmonic spectrum, by frozen waves, found no imaginary mode at its own wavevectors."]}, "run_times": {"this_property": ["r²SCAN relaxation in a fixed cell, 5 runs (16 atoms, 288 k-points): from 10 s (2 steps) to 22 s (4 steps) on 16 vCPUs, summing to 83 s.", "r²SCAN DFPT Γ-point phonons with their ground state, 3 runs (16 atoms, 288 k-points): 14 to 21 min each on 16 vCPUs, summing to 50 min.", "Together these used 14 vCPU-hours."]}}